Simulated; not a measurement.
{"formula": "Cu2ZrTeSe2", "space_group": "C2/m", "property": "band gap", "method": {"name": "HSE06, without phonons or spin–orbit coupling, but for the values that name the coupling", "program": "dft", "known_error": "In our tests on nine compounds of Cu with an early transition metal, HSE06 was usually too wide, by 0.3 eV on average, and in two such oxides of Ag it was within 0.25."}, "notes": ["HSE06's band edges were sought on its k-mesh, at points where the ground state's bands lie at or near their edges, and where its own levels pointed to a narrower gap. So a place that symmetry doesn't fix is usually taken from those bands, and is only rough.", "The change that spin–orbit coupling makes to the gap is from HSE06 made self-consistent with it.", "Coordinates of k are in the reciprocal axes of the conventional cell."], "values": {"band_gap_eV": 0.63, "gap_type": "indirect", "valence_top_at": "Γ", "conduction_bottom_at": "zone-boundary point k = (0, 0, 0.5)", "least_direct_gap_eV": 0.89, "least_direct_gap_at": "near k = (0.42, 0, 0.06)", "band_gap_with_spin_orbit_eV": 0.56, "least_direct_gap_with_spin_orbit_eV": 0.83}, "structure": {"cell": {"a": 19.928, "b": 3.979, "c": 7.238, "beta": 100.6}, "sites": [["Cu", "4i", 0.0475, 0, 0.1553], ["Cu", "4i", 0.2877, 0, 0.5779], ["Zr", "4i", 0.3598, 0, 0.9583], ["Te", "4i", 0.2505, 0, 0.2188], ["Se", "4i", 0.077, 0, 0.8388], ["Se", "4i", 0.4124, 0, 0.662]], "relaxed_in": "r²SCAN", "starting_structure": "a calculated one from the Open Quantum Materials Database"}, "ground_state": {"method": "r²SCAN", "program": "dft", "energy_above_hull_meV_per_atom": 24, "band_gap_eV": 0.24, "band_gap_with_spin_orbit_eV": 0.2, "magnetic_order": "none"}, "run_times": {"this_property": ["HSE06 single point with band energies, 4 runs (12 atoms): from 41 s (15 k-points, bands at 2 k-points) to 91 s (80 k-points, bands at 5 k-points) on 16 vCPUs (AMD EPYC), summing to 4.8 min.", "HSE06 single point (12 atoms, 80 k-points): 5.8 min on 16 vCPUs (AMD EPYC).", "HSE06+SOC single point with band energies (12 atoms, 15 k-points, bands at 2 k-points): 88 s on 32 vCPUs (AMD EPYC).", "Together these used 3.6 vCPU-hours."]}}